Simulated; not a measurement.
{"formula": "HoPtGe", "space_group": "Pnma", "property": "optical response and colour of a metal", "method": {"name": "r²SCAN", "program": "our DFT code", "known_error": "In our tests on 21 metals, its reflectance near 633 nm missed the measured one by 4 percentage points in the median, but by 19 to 28 in copper, TiN and AuAl₂, and in an earlier test by 38 in VN."}, "notes": ["The spectrum is that of independent particles, without local fields or spin–orbit coupling. The free electrons' damping isn't calculated, but taken as 0.1 eV. The transitions between bands are smeared by 0.1 eV, and their lifetimes, which would smooth peaks and dips, are left out.", "A reflectance is a flat surface's at normal incidence, and the colour is that of its mirror reflection in daylight. They and ε are means over polarisations. The film is free-standing and has that mean ε, and the sunlight is AM1.5G. The sphere is far smaller than the wavelength, and a value for a range is a mean over photon energy.", "The 4f electrons of Ho are held in the core, so every transition from or to them is missing.", "The lowest plasmon is taken as the first energy at which ε₁ rises through zero with an ε₂ under 2, or under 5 if that zero is sharp. The strongest peak of energy loss can lie far higher. Over 8 eV ε₁ often grazes zero, so the plasmon can be many eV wide, and another zero could have counted. Its energy hasn't been tested against measurement.", "The remaining notes are on the crystal's structure and ground state.", "A real form can lie above another if it is made at high pressure or temperature. DFT can also misrank two forms, as r²SCAN puts rutile above anatase, and hcp Co above bcc.", "Ho is calculated as trivalent, with its 4f electrons held in the core, so their moment and levels are left out. Its PAW file is pslibrary's, regenerated with an added f projector that was set by agreement with VASP.", "The ground state's values with spin–orbit coupling are our DFT code's without it, plus the changes that VASP finds in r²SCAN, since our DFT code can't add it with our PAW files that hold 4f electrons in the core."], "caution": "The crystal's structure or ground state is in some doubt; see the notes after the results.", "structure": {"cell": {"a": 6.981, "b": 4.335, "c": 7.551}, "sites": [["Ho", "4c", 0.0034, 0.25, 0.2044], ["Pt", "4c", 0.2949, 0.25, 0.9164], ["Ge", "4c", 0.1899, 0.25, 0.5893]], "relaxed_in": "r²SCAN", "starting_structure": "a calculated one from the Materials Project"}, "values": {"unscreened_plasma_energy_of_free_electrons_eV": 4.17, "least_unscreened_plasma_energy_over_polarisations_eV": 3.68, "polarisation_of_plasmon_and_onset": "along b", "lowest_plasmon_eV": 16.33, "interband_onset_eV": null, "reflectance_percent": {"450 nm": 38, "550 nm": 44, "633 nm": 43, "650 nm": 43}, "permittivity_at_633_nm": {"ε1": 3.0, "ε2": 14}, "interband_ε2": {"0.5 eV": 28, "0.75 eV": 24, "1 eV": 21, "1.25 eV": 16, "1.5 eV": 18, "2 eV": 14, "3 eV": 12, "5 eV": 9.8}, "colour_CIELAB": {"L*": 72, "a*": -2, "b*": 5, "C*": 5}, "sunlight_absorbed_by_an_opaque_piece_percent": 49, "daylight_through_a_10_nm_film_percent": 34, "width_of_hyperbolic_range_eV": 0.0, "absorption_of_a_small_sphere_in_water_um2_per_um3": {"400 to 700 nm": 16, "700 to 1350 nm": 7.8}, "mean_interband_ε2_from_800_to_2500_nm": 20}, "ground_state": {"method": "r²SCAN", "program": "our DFT code", "energy_above_hull_meV_per_atom": 6, "magnetic_order_without_4f_moments": "none"}, "notes_on_the_results": {"notes": ["The free electrons' plasma energy is 4.17 eV (3.7 along a, 4.9 along b and 3.8 along c). The plasmon is given for light polarised along b, where the crystal conducts best. That polarisation's ε₁ first rises through zero at 1.73 eV, but with an ε₂ of 11 that is too damped to count as a plasmon. The lowest zero that is sharp, or has little loss, is the plasmon at 16.33 eV.", "For light polarised along b, the ε₂ of the transitions between bands is already over 1 at 0.3 eV, the lowest energy that is looked at, so no onset is given. A clear window, in which it stays under 1 just above the plasmon, is looked for only where the plasmon lies under 5 eV.", "At 633 nm, by axis, ε is 1.7 + 23i along a, 1.3 + 9.9i along b and 6.1 + 9.7i along c. Depending on the polarisation, it reflects 55% along a, 40% along b and 35% along c, a contrast of 19 points by the unrounded values.", "The absorption of a small sphere of it in water has no strong, clear peak between 0.5 and 5 eV, but rises to 45 μm² per μm³ by 5 eV. The sphere's plasmon needs ε₁ near −3.5 and a small ε₂.", "From 5.33 eV to 7.46 eV, ε₁ is negative for one polarisation and positive for another, and that is the widest of several such stretches. But to count as hyperbolic it has to be larger in size than ε₂ in both, and no such range is 0.05 eV wide. Within that stretch it comes nearest at 6.28 eV, where ε is 0.93 + 6.5i along a, −1.5 + 7.6i along b and −0.61 + 7.4i along c.", "The remaining notes are on the crystal's structure and ground state.", "The crystal lies 6 meV per atom above another structure of this formula, one built by analogy with a form of HoPdGe, in space group Pmmn."]}, "run_times": {"this_property": ["Our DFT code, r²SCAN single point with independent-particle optics (12 atoms, 280 k-points, 107 empty bands): 55 min on 4 vCPUs (AMD EPYC)."]}}